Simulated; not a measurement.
{"formula": "NaI·2H2O", "space_group": "P-1", "property": "Seebeck coefficient against doping and temperature", "of": {"carriers": "electrons"}, "method": {"name": "Boltzmann equation at a constant relaxation time, on r²SCAN's bands with spin–orbit coupling and without rVV10", "program": "The DFT code and BoltzTraP2 26.3.1", "known_error": "In our only tests with gaps over 1 eV in r²SCAN, on three oxides and TiCoSb, whose gaps reach 2.2 eV, it fell short of all 14 measured coefficients, typically by a third."}, "notes": ["BoltzTraP2 interpolated the bands from 206 k-points that symmetry leaves distinct, and misses further points near the edges by about 1 meV.", "Each mass is that of one parabolic band with as many electrons and the same conductivity or Seebeck coefficient.", "The values without an axis are for grains of all orientations side by side. In so low a symmetry the axes are the conductivity's principal ones, which are found anew at each doping and temperature.", "While one sign of carrier conducts, the coefficient depends on how the relaxation time changes with energy, and not on its length. The second set of values has scattering in proportion to the density of states, which in doped crystals missed measurements by more, nearly always falling short, and sometimes had the wrong sign.", "The highest power factor is sought among the dopings of 10¹⁷ to 10²¹ per cm³ that give the coefficient the carriers' own sign, and leave the Fermi level within 0.5 eV of the gap.", "Doping only moves the Fermi level in the static crystal's bands, which is crude at 10²¹ per cm³. Phonon drag and polarons are left out, and whether the crystal can be so doped or so heated isn't calculated.", "The remaining notes are on the crystal's structure and ground state.", "The gap in r²SCAN+rVV10 is typically 20 to 30% too narrow, by our tests.", "With spin–orbit coupling a gap in r²SCAN+rVV10 is usually too narrow, so it needn't be nearer the real one than the gap without."], "caution": "Some of these results are doubtful; see the notes after them.", "values": {"net_doping_per_cm3": [1e+18, 1e+19, 1e+20, 1e+21], "seebeck_coefficient_microvolt_per_K": {"300 K": [-374, -186, -55, null], "600 K": [-464, -269, -104, null], "900 K": [-517, -321, -143, null]}, "seebeck_coefficient_with_scattering_by_density_of_states_microvolt_per_K": {"300 K": [-324, -144, -33, null], "600 K": [-414, -222, -68, null], "900 K": [-466, -271, -99, null]}, "seebeck_coefficient_by_axis_microvolt_per_K": {"best conducting": {"300 K": [-374, -186, -56, null], "600 K": [-465, -270, -105, null], "900 K": [-519, -323, -144, null]}, "second": {"300 K": [-373, -186, -55, null], "600 K": [-463, -268, -103, null], "900 K": [-516, -320, -141, null]}, "third": {"300 K": [-373, -186, -55, null], "600 K": [-464, -269, -103, null], "900 K": [-517, -321, -142, null]}}, "conductivity_over_relaxation_time_1e18_per_ohm_m_s": {"300 K": [0.07, 0.7, 6.6, null], "600 K": [0.068, 0.68, 6.4, null], "900 K": [0.066, 0.65, 6.3, null]}, "conductivity_over_relaxation_time_by_axis_1e18_per_ohm_m_s": {"best conducting": {"300 K": [0.077, 0.76, 7.2, null], "600 K": [0.075, 0.74, 7.1, null], "900 K": [0.072, 0.72, 7.0, null]}, "second": {"300 K": [0.071, 0.7, 6.5, null], "600 K": [0.068, 0.68, 6.4, null], "900 K": [0.065, 0.65, 6.2, null]}, "third": {"300 K": [0.064, 0.63, 5.9, null], "600 K": [0.062, 0.61, 5.8, null], "900 K": [0.06, 0.59, 5.7, null]}}, "fermi_level_above_the_conduction_band_bottom_eV": {"300 K": [-0.05, 0.03, 0.19, null], "600 K": [-0.15, -0.02, 0.18, null], "900 K": [-0.27, -0.09, 0.16, null]}, "conductivity_mass_in_electron_masses": {"300 K": [0.4, 0.4, 0.43, null], "600 K": [0.41, 0.42, 0.44, null], "900 K": [0.43, 0.43, 0.45, null]}, "seebeck_mass_in_electron_masses": {"300 K": [0.39, 0.39, 0.4, null], "600 K": [0.4, 0.4, 0.4, null], "900 K": [0.4, 0.4, 0.41, null]}, "highest_power_factor_over_relaxation_time_1e10_W_per_m_K2_s": {"300 K": 2.6, "600 K": 7.1, "900 K": 13}, "doping_at_that_power_factor_per_cm3": {"300 K": 2e+19, "600 K": 6e+19, "900 K": 1e+20}, "seebeck_coefficient_at_that_power_factor_microvolt_per_K": {"300 K": -130, "600 K": -136, "900 K": -138}, "gap_of_these_bands_eV": 4.2}, "structure": {"cell": {"a": 5.857, "b": 7.066, "c": 7.076, "alpha": 109.6, "beta": 98.53, "gamma": 114.44}, "sites": [["Na", "2i", 0.1815, 0.3588, 0.0176], ["O", "2i", 0.2172, 0.7195, 0.2126], ["O", "2i", 0.3802, 0.5133, 0.7894], ["H", "2i", 0.2049, 0.7603, 0.3552], ["H", "2i", 0.2862, 0.3893, 0.6453], ["H", "2i", 0.34, 0.6322, 0.7825], ["H", "2i", 0.3861, 0.8458, 0.2298], ["I", "2i", 0.1318, 0.8768, 0.7223]], "relaxed_in": "r²SCAN+rVV10", "starting_structure": "a measured one from the Crystallography Open Database"}, "ground_state": {"method": "r²SCAN+rVV10", "program": "dft", "energy_above_hull_meV_per_atom": 0, "magnetic_order": "none"}, "notes_on_the_results": {"notes": ["The bands have a gap of 4.20 eV, against a gap of 4.41 eV without spin–orbit coupling.", "Within 0.3 eV of their bottom, the conduction bands have minima at Γ (one valley).", "A null Seebeck coefficient at one doping is where the Fermi level would lie over 0.5 eV beyond the gap, which wasn't calculated."]}, "run_times": {"this_property": ["r²SCAN single point (16 atoms, 48 k-points): 12 s on 4 vCPUs (AMD EPYC).", "r²SCAN single point (16 atoms, 180 k-points): 13 s on 16 vCPUs (AMD EPYC).", "r²SCAN single point with band energies, 2 runs (16 atoms, 48 k-points): 5 s (bands at 60 k-points) and 9 s (bands at 180 k-points) on 16 vCPUs (AMD EPYC).", "r²SCAN+SOC single point with band energies, 3 runs (16 atoms, 48 k-points): from 15 s (bands at 62 k-points) to 20 s (bands at 81 k-points) on 16 vCPUs (AMD EPYC), summing to 55 s.", "BoltzTraP2, band interpolation and Boltzmann transport (16 atoms, 6 bands, 206 irreducible k-points): 8 s on 4 vCPUs (AMD EPYC).", "BoltzTraP2, band interpolation and search for valleys (16 atoms, 6 bands, 206 irreducible k-points): 4 s on 4 vCPUs (AMD EPYC).", "Together these used 23 vCPU-minutes."]}}